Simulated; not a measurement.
{"formula": "CsAlSi", "space_group": "P4/nmm", "property": "orbital make-up of the electronic states", "method": {"name": "r²SCAN+rVV10, with Löwdin's projections of the states", "program": "our DFT code", "known_error": "In our tests on 61 crystals, our DFT code and VASP agreed within 0.05 eV on a centre and 1 point on a share nine times in ten, but another choice of orbitals often changes a share by 10 to 60% of itself, and typically moves a centre by 0.1 eV, or by 0.3 for an early metal's d and 0.7 for a metal's p."}, "notes": ["Our DFT code projects the states on free atoms' orbitals, made orthogonal by Löwdin's method, and our own script averages over energy, so counts and shares are approximate.", "A shell's centre is the mean energy of the middle 80% of its filled states, over all its element's atoms, and its marks are the means around their 10% and 90% points. Its count includes its share of the bonds, so a formally empty shell has one too.", "Energies are from the Fermi level, and states are counted down to −17 eV. A shell may have gaps between its marks, so its centre is a mean and needn't be a level. Weight in a distant band can pull a mark far out, and the centre too.", "Densities of states are of both spins, and are converged to about 5%, except beside narrow peaks and in dips. Those at the Fermi level are averaged over about 0.1 eV, so beside a steep edge they take in its tail.", "The empty d shell of Cs isn't projected on, though those of Ca, Sr and Ba are. So the other atoms' figures take in part of that weight, and can read up to about a fifth higher than they would beside one of those three.", "The rest of the states lies in shells that aren't named, such as most elements' outer s, or in no orbital, as between the atoms. Most metals' empty p shells aren't projected on, so their neighbours' counts and shares take in part of that weight.", "These states are calculated without spin–orbit coupling, which would split Cs 5p."], "caution": "The crystal's structure or ground state is in some doubt; see the notes after the results.", "structure": {"origin_choice": 2, "cell": {"a": 4.29, "c": 9.125}, "sites": [["Cs", "2c", 0.25, 0.25, 0.3541], ["Al", "2a", 0.75, 0.25, 0], ["Si", "2c", 0.25, 0.25, 0.8412]], "relaxed_in": "r²SCAN+rVV10", "starting_structure": "a calculated one from the Alexandria database"}, "values": {"filled_shells": {"Cs 5p": {"electrons_per_atom": 5.9, "centre_eV": -10.2, "lower_mark_eV": -10.9, "upper_mark_eV": -9.3}, "Al 3p": {"electrons_per_atom": 1.9, "centre_eV": -4.3, "lower_mark_eV": -9.2, "upper_mark_eV": -1.2}, "Si 3p": {"electrons_per_atom": 3.4, "centre_eV": -2.1, "lower_mark_eV": -5.8, "upper_mark_eV": -0.5}}, "states_at_the_fermi_level_per_eV_per_atom": 0.17, "mean_states_per_eV_per_atom_in_ranges_from_the_fermi_level": {"−1.5 to 0 eV": 0.48, "−0.3 to 0 eV": 0.2, "0 to 0.3 eV": 0.1, "0 to 1.5 eV": 0.16}, "shares_at_the_fermi_level_percent": {"Si 3p": 69, "Al 3p": 10, "the rest": 21}, "states_at_the_fermi_level_per_eV_per_atom_of_its_element": {"Al 3p": 0.052, "Si 3p": 0.35}}, "ground_state": {"method": "r²SCAN+rVV10", "program": "our DFT code", "energy_above_hull_meV_per_atom": 0, "magnetic_order": "none"}, "notes_on_the_results": {"notes": ["Within 1.5 eV of the Fermi level the density of states, per eV and atom and averaged over about 0.1 eV, is highest (0.66) at −1.35 eV. It stays above half of that from −2.23 to −0.28 eV, which reaches beyond those 1.5 eV. Within 1.5 eV of the Fermi level it is lowest (0.065) at +0.35 eV.", "The remaining notes are on the crystal's structure and ground state.", "The crystal's relaxation moved far from the starting structure.", "The crystal's relaxation began in space group P2_1/m with 6 atoms in the primitive cell, and ended within 0.03 Å of the higher symmetry of space group P4/nmm.", "The crystal's strongest bonds, judged by their lengths, formed layers before its relaxation, and now form a three-dimensional network."]}, "run_times": {"this_property": ["Our DFT code, r²SCAN+rVV10 single point with density of states (6 atoms, 256 k-points, 1,800-point k-mesh for the density of states): 12 s on 16 vCPUs (Intel Xeon)."]}}